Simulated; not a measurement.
{"formula": "Sc6Sb3TeSe2", "space_group": "C2/m", "property": "optical response and colour of a metal", "method": {"name": "r²SCAN", "program": "dft", "known_error": "In our tests on 21 metals, its reflectance near 633 nm missed the measured one by 4 percentage points in the median, but by 19 to 28 in copper, TiN and AuAl₂, and in an earlier test by 38 in VN."}, "notes": ["The spectrum is that of independent particles, without local fields or spin–orbit coupling. The free electrons' damping isn't calculated, but taken as 0.1 eV. The transitions between bands are smeared by 0.1 eV, and their lifetimes, which would smooth peaks and dips, are left out.", "A reflectance is a flat surface's at normal incidence, and the colour is that of its mirror reflection in daylight. They and ε are means over polarisations. The film is free-standing and has that mean ε, and the sunlight is AM1.5G. The sphere is far smaller than the wavelength, and a value for a range is a mean over photon energy.", "The lowest plasmon is taken as the first energy at which ε₁ rises through zero with an ε₂ under 2, or under 5 if that zero is sharp. The strongest peak of energy loss can lie far higher. Over 8 eV ε₁ often grazes zero, so the plasmon can be many eV wide, and another zero could have counted. Its energy hasn't been tested against measurement."], "values": {"unscreened_plasma_energy_of_free_electrons_eV": 3.91, "least_unscreened_plasma_energy_over_polarisations_eV": 3.73, "polarisation_of_plasmon_and_onset": "in the direction in which the crystal conducts best", "lowest_plasmon_eV": 16.58, "interband_onset_eV": null, "reflectance_percent": {"450 nm": 37, "550 nm": 34, "633 nm": 34, "650 nm": 34}, "permittivity_at_633_nm": {"ε1": 5.7, "ε2": 9.0}, "interband_ε2": {"0.5 eV": 12, "0.75 eV": 5.1, "1 eV": 5.2, "1.25 eV": 6.8, "1.5 eV": 8.2, "2 eV": 8.8, "3 eV": 10, "5 eV": 7.8}, "colour_CIELAB": {"L*": 65, "a*": 0, "b*": -3, "C*": 3}, "sunlight_absorbed_by_an_opaque_piece_percent": 59, "daylight_through_a_10_nm_film_percent": 42, "width_of_hyperbolic_range_eV": 0.0, "absorption_of_a_small_sphere_in_water_um2_per_um3": {"400 to 700 nm": 14, "700 to 1350 nm": 11}, "mean_interband_ε2_from_800_to_2500_nm": 6.5}, "structure": {"cell": {"a": 7.051, "b": 12.17, "c": 7.047, "beta": 109.5}, "sites": [["Sc", "4i", 0.2299, 0, 0.7389], ["Sc", "8j", 0.2428, 0.1744, 0.2513], ["Sb", "2a", 0, 0, 0], ["Sb", "4g", 0, 0.3402, 0], ["Te", "2d", 0, 0.5, 0.5], ["Se", "4h", 0, 0.1683, 0.5]], "relaxed_in": "r²SCAN", "starting_structure": "a calculated one from the Alexandria database"}, "ground_state": {"method": "r²SCAN", "program": "dft", "energy_above_hull_meV_per_atom": 46, "magnetic_order": "none"}, "notes_on_the_results": {"notes": ["The free electrons' plasma energy is 3.91 eV (4.2 at 34° from c, 3.8 along b and 3.7 at 14° from a). The plasmon is given for light polarised in the direction in which the crystal conducts best. That polarisation's ε₁ first rises through zero at 1.07 eV, but with an ε₂ of 6.6 that is too damped to count as a plasmon. The lowest zero that is sharp, or has little loss, is the plasmon at 16.58 eV.", "Up to 8 eV, the mean ε₂ of the transitions between bands has a local peak of 10 at 2.9 eV. For light polarised in the direction in which the crystal conducts best, the ε₂ of the transitions between bands is already over 1 at 0.3 eV, the lowest energy that is looked at, so no onset is given. A clear window, in which it stays under 1 just above the plasmon, is looked for only where the plasmon lies under 5 eV.", "Between 0.5 and 5 eV, a small sphere of it in water absorbs with its most prominent peak at 1.01 eV, where its cross-section for each volume is 16 μm² per μm³ and ε is −1.9 + 6.0i for the polarisation that absorbs most. By 5 eV that cross-section has risen further, to 53. The sphere's plasmon needs ε₁ near −3.5 and a small ε₂.", "From 5.60 eV to 6.21 eV, ε₁ is negative for one polarisation and positive for another, and that is the widest of several such stretches. But to count as hyperbolic it has to be larger in size than ε₂ in both, and no such range is 0.05 eV wide. Within that stretch it comes nearest at 6.08 eV, where ε is −0.75 + 6.4i along b and 1.0 + 7.8i perpendicular to the ab plane."]}, "run_times": {"this_property": ["r²SCAN single point with independent-particle optics (12 atoms, 6×6×6 k-mesh, 191 bands, k·p interpolation between the k-points): 76 s on 16 vCPUs (AMD EPYC)."]}}